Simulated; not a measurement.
{"title": "W dissolved in TaSi₂", "series": ["Guests in TaSi₂, between the sites", "Guests in TaSi₂, on the Si site", "Guests in TaSi₂, on the Ta site", "W in silicides, between the sites", "W in silicides, on a metal's site", "W in silicides, on a non-metal's site"], "method": "Plane-wave PAW DFT in our DFT code, in a neutral periodic cell of the ideal crystal, of fixed size, at 0 K, with no zero-point energy or spin–orbit coupling. The learned potential PET-OMat-S 1.0 proposed starting structures, and gives none of the values. r²SCAN relaxed them with quicker settings: a 2×2×2 k-mesh, a smearing of 0.2 eV, coarser grids, larger cores for a host's late metals, and plane waves that fade out around 390 eV. r²SCAN's energies are single points at those structures, on a 5×5×5 mesh (interpolated from a coarser one) with that cutoff at 390 eV and a search for lower electronic and magnetic states, and are extrapolated from a smearing of 0.1 eV to none. PBEsol, RPBE and optB86b-vdW gave single points on the coarse mesh, with spin only where r²SCAN has moments and with those structures stretched to each one's own lattice, and take r²SCAN's correction for the mesh. Tantalum has 13 valence electrons.", "definitions": "A solution energy is that of putting one guest atom in the crystal, and is positive where that costs energy. The guest comes from body-centred cubic W. A removed host atom goes to a reservoir at either of two limits. Each is where the host meets that pure element (body-centred cubic Ta; diamond-cubic Si) or, if that comes first, where the other element's vacancies cost nothing. Each method has its own limits, which are named as in r²SCAN. These are outer bounds, which ignore antisites, the host's other compounds and any that the guest would form. A relaxation volume is by how much the defect would swell the crystal at a fixed shape (which the bulk modulus also assumes), from the cell's pressure. The strain energy is roughly what that swelling would take off the solution energy, and hasn't been taken off. A route's highest saddle includes the making of any vacancy, and so is its activation energy in equilibrium, along its easiest direction. Routes and sites that aren't listed aren't compared, and may be lower.", "known_errors": "These solution energies haven't been checked against measurements. Interstitials' barriers in compounds haven't been checked against measurements. In compounds, activation energies were on average 51% off the measured ones, and 9 of 10 were too high. That misses our mark for the values. In tests, a final mesh 1.6 times as dense moved 9 solution energies by 0.03 eV on average (0.9% of their size, and 0.06 eV at most). Cells of twice the size moved 15 solution energies by 0.05 eV on average (1.4% of their size, and 0.19 eV at most). VASP in our DFT code's place moved 9 solution energies by 0.01 eV on average (0.3% of their size, and 0.03 eV at most).", "doubts": ["Some of these results are doubtful; see the notes after them."], "host": {"name": "TaSi₂", "structure": "CrSi₂ type", "space_group": "P6_222 (180)", "r²SCAN lattice constants, Å": [4.777, 4.777, 6.556], "r²SCAN bulk modulus, GPa": 196, "supercell": "162 sites, at least 13.11 Å from their images", "formation energy, eV per atom": {"r²SCAN": -0.46, "PBEsol": -0.58, "RPBE": -0.44, "optB86b-vdW": -0.45}, "r²SCAN mean Bader charges, e": {"Ta": 0.94, "Si": -0.47}, "r²SCAN chemical potentials, in eV from the pure elements'": {"Ta-rich": {"Ta": 0.0, "Si": -0.69}, "Si-rich": {"Ta": -1.38, "Si": 0.0}}}, "sites": {"on the Ta site": {"solution energy, eV": {"against pure Ta": {"r²SCAN": 0.73, "PBEsol": 0.65, "RPBE": 0.67, "optB86b-vdW": 0.68}, "Ta-rich": {"r²SCAN": 0.73, "PBEsol": 0.65, "RPBE": 0.67, "optB86b-vdW": 0.68}, "Si-rich": {"r²SCAN": -0.65, "PBEsol": -1.09, "RPBE": -0.66, "optB86b-vdW": -0.68}}, "agreement": "r²SCAN, PBEsol, RPBE and optB86b-vdW put its value against pure Ta from 0.65 to 0.73 eV, a spread of 11% of r²SCAN's value.", "in r²SCAN": {"guest's nearest atoms' distances, Å": {"Si": [2.58, 2.58, 2.58, 2.59, 2.71, 2.71, 2.71, 2.71, 2.81, 2.81], "Ta": [3.25, 3.25, 3.25, 3.25]}, "guest's Bader charge, e": 0.2, "guest's Bader volume, Å³": 15.9, "guest's moment, μB": 0.0, "relaxation volume, Å³": -3.2, "those distances in the perfect crystal, Å": {"Si": [2.6, 2.6, 2.6, 2.6, 2.72, 2.72, 2.72, 2.72, 2.83, 2.83], "Ta": [3.24, 3.24, 3.24, 3.24]}, "guest's distance from the site, Å": 0.0, "largest move of a host atom, Å": 0.02, "strain energy of the fixed cell, eV": 0.0, "atoms around the guest (x y z from it, Å)": "Si -1.24 -0.64 2.17; Si 1.24 0.64 2.17; Si -1.24 0.64 -2.17; Si 1.24 -0.64 -2.17; Si -2.37 -1.31 -0.01; Si -2.37 1.31 0.01; Si 2.37 -1.31 0.01; Si 2.37 1.31 -0.01; Si 0.00 -2.81 0.00; Si 0.00 2.81 0.00; Ta 1.21 -2.08 2.19; Ta -1.20 2.08 2.19; Ta -1.21 -2.08 -2.19; Ta 1.21 2.08 -2.19"}}, "on the Si site": {"solution energy, eV": {"against pure Si": {"r²SCAN": 2.64, "PBEsol": 2.72, "RPBE": 2.44, "optB86b-vdW": 2.49}, "Ta-rich": {"r²SCAN": 1.95, "PBEsol": 1.85, "RPBE": 1.77, "optB86b-vdW": 1.81}, "Si-rich": {"r²SCAN": 2.64, "PBEsol": 2.72, "RPBE": 2.44, "optB86b-vdW": 2.49}}, "agreement": "r²SCAN, PBEsol, RPBE and optB86b-vdW put its value against pure Si from 2.44 to 2.72 eV, a spread of 11% of r²SCAN's value.", "in r²SCAN": {"guest's nearest atoms' distances, Å": {"Si": [2.62, 2.62, 2.7, 2.7, 2.77, 3.18, 3.18, 3.25, 3.26], "Ta": [2.66, 2.66, 2.68, 2.82, 2.82]}, "guest's Bader charge, e": -0.08, "guest's Bader volume, Å³": 16.2, "guest's moment, μB": 0.0, "relaxation volume, Å³": 6.7, "those distances in the perfect crystal, Å": {"Si": [2.55, 2.55, 2.62, 2.83, 2.83, 3.15, 3.15], "Ta": [2.6, 2.6, 2.72, 2.72, 2.83]}, "guest's distance from the site, Å": 0.19, "largest move of a host atom, Å": 0.11, "strain energy of the fixed cell, eV": 0.01, "atoms around the guest (x y z from it, Å)": "Si -1.29 0.56 2.20; Si -0.16 -1.40 -2.21; Ta 1.11 -0.77 2.28; Ta -0.12 1.35 -2.29; Ta 2.32 1.34 0.00; Si 2.31 -1.39 0.01; Si -0.06 2.70 -0.01; Si -2.40 -1.38 0.00; Ta -0.10 -2.81 -0.03; Ta -2.49 1.33 0.03; Si 2.30 -0.09 -2.19; Si 1.06 2.04 2.19; Si -1.30 -2.04 2.18; Si -2.42 -0.10 -2.18"}}, "added, as an interstitial": {"solution energy, eV": {"r²SCAN": 5.73, "PBEsol": 5.71, "RPBE": 5.31, "optB86b-vdW": 5.37}, "agreement": "r²SCAN, PBEsol, RPBE and optB86b-vdW put it from 5.31 to 5.73 eV, a spread of 7% of r²SCAN's value.", "in r²SCAN": {"form": "The guest lies off the sites, 1.74 Å from the nearest.", "guest's nearest atoms' distances, Å": {"Si": [2.26, 2.26, 2.28, 2.28], "Ta": [2.62, 2.62, 2.82, 2.83]}, "guest's Bader charge, e": -1.38, "guest's Bader volume, Å³": 18.1, "guest's moment, μB": 0.0, "relaxation volume, Å³": 27.1, "atoms around the guest (x y z from it, Å)": "Si 1.70 0.52 -1.39; Si -1.69 0.52 1.40; Si -1.50 -1.07 -1.34; Si 1.51 -1.06 1.34; Ta -1.32 1.98 -1.08; Ta 1.32 1.98 1.09; Ta 1.28 -2.27 -1.09; Ta -1.27 -2.27 1.09; Ta 0.01 -0.15 -3.25; Ta 0.00 -0.15 3.25", "strain energy of the fixed cell, eV": 0.19}}}, "compared": {"Ta-rich": {"lowest of these sites": {"r²SCAN": "Ta site", "PBEsol": "Ta site", "RPBE": "Ta site", "optB86b-vdW": "Ta site"}, "each route's highest saddle over the guest on its lowest site, eV": {"as an interstitial": {"r²SCAN": 6.16, "PBEsol": 6.15, "RPBE": 5.8, "optB86b-vdW": 5.88}, "by Ta vacancies": {"r²SCAN": 9.24, "PBEsol": 8.89, "RPBE": 8.29, "optB86b-vdW": 8.52}}, "lowest of these routes": {"r²SCAN": "as an interstitial", "PBEsol": "as an interstitial", "RPBE": "as an interstitial", "optB86b-vdW": "as an interstitial"}}, "Si-rich": {"lowest of these sites": {"r²SCAN": "Ta site", "PBEsol": "Ta site", "RPBE": "Ta site", "optB86b-vdW": "Ta site"}, "each route's highest saddle over the guest on its lowest site, eV": {"as an interstitial": {"r²SCAN": 7.54, "PBEsol": 7.9, "RPBE": 7.13, "optB86b-vdW": 7.24}, "by Ta vacancies": {"r²SCAN": 7.87, "PBEsol": 7.14, "RPBE": 6.95, "optB86b-vdW": 7.15}}, "lowest of these routes": {"r²SCAN": "as an interstitial", "PBEsol": "by Ta vacancies", "RPBE": "by Ta vacancies", "optB86b-vdW": "by Ta vacancies"}}}, "notes_on_the_results": {"doubts": ["The route by Ta vacancies has doubts, which its own record lists."]}, "run_times": ["r²SCAN relaxation of the perfect supercell, in our DFT code (162 atoms): 145 s on 16 vCPUs (AMD EPYC).", "r²SCAN single points at the full cutoff, on the fine mesh with a search for lower electronic states, and on the coarse mesh, in our DFT code, 7 runs (162 to 163 atoms): 366 to 602 s each on 32 vCPUs (AMD EPYC, Intel Xeon).", "single points in PBEsol, RPBE, optB86b-vdW, in our DFT code, 4 runs (162 to 163 atoms): 196 to 978 s each on 8 vCPUs (AMD EPYC).", "relaxations of a reference crystal or molecule in each functional, in our DFT code, 8 runs (1 to 9 atoms): 4 to 43 s each on 8 vCPUs (AMD EPYC).", "a search for single sites' forms with the learned potential PET-OMat-S 1.0, which only proposes structures, 2 runs (162 atoms): 67 to 75 s each on 4 vCPUs (AMD EPYC).", "r²SCAN relaxations of one site, in our DFT code, 2 runs (162 atoms): 343 to 353 s each on 8 vCPUs (AMD EPYC, Intel Xeon).", "a search for forms and paths with the learned potential PET-OMat-S 1.0, which only proposes structures (163 atoms): 1,276 s on 8 vCPUs (AMD EPYC).", "a stretch of the search for the lowest path, which is many r²SCAN relaxations and elastic bands, in our DFT code, 5 runs (163 atoms): 1,039 to 3,453 s each on 16 vCPUs (AMD EPYC)."]}